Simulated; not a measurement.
{"formula": "AgCu2PdF8", "space_group": "C2/m", "property": "dielectric response", "method": {"name": "PBEsol+U (U = 5 eV on Ag, 7 eV on Cu and 3.5 eV on Pd) perturbation theory, at 0 K, in its magnetic order", "program": "dft", "known_error": "In our tests of PBEsol on magnetic insulators, nearly all with a U, the electronic permittivity was typically 17% above the measured one (17 crystals, whose mean errors ran from 5 to 40%), and the static one typically 15% off, mostly too high, and at worst by about 43% (19, many measured at room temperature), but no tested crystal had a moment on a 4d or 5d metal."}, "notes": ["HSE06, or a U, can also open a gap in a crystal that is really a metal, and an insulator's response then doesn't apply to it.", "The remaining notes are on the crystal's structure and ground state.", "Without a U, r²SCAN can turn an insulating oxide or halide with moments into a metal.", "r²SCAN can give a metal moments that are too large, or that the real one lacks, and can choose the wrong order."], "caution": "Some of these results are doubtful; see the notes after them.", "structure": {"cell": {"a": 6.833, "b": 6.727, "c": 6.734, "beta": 95.79}, "sites": [["Ag", "2a", 0, 0, 0], ["Cu", "4i", 0.5032, 0, 0.747], ["Pd", "2c", 0, 0, 0.5], ["F", "4i", 0.3084, 0, 0.5191], ["F", "4i", 0.3158, 0, 0.0148], ["F", "8j", 0.0076, 0.2191, 0.7323]], "relaxed_in": "r²SCAN", "starting_structure": "a calculated one from the Alexandria database"}, "values": {"static_permittivity": null, "electronic_permittivity": null, "ionic_permittivity": null, "refractive_index": null, "principal_refractive_indices": null, "birefringence": null, "reflectance_below_the_gap": null, "electronic_polarisability_Å3_per_formula_unit": null, "static_permittivity_tensor": null, "electronic_permittivity_tensor": null, "born_charges_e": null, "infrared_active_frequencies_cm-1": null, "permittivity_that_each_adds": null, "other_optical_frequencies_cm-1": null, "highest_polar_longitudinal_frequency_cm-1": null}, "ground_state": {"method": "r²SCAN", "program": "dft", "energy_above_hull_meV_per_atom": 40, "magnetic_order": "ferrimagnetic", "kind_of_order_is_decided_in_this_method": false}, "notes_on_the_results": {"notes": ["In r²SCAN the gap is under 0.3 eV, so the crystal was relaxed again in PBEsol+U, with a U of 5 eV on Ag, 7 eV on Cu and 3.5 eV on Pd. These results are for that crystal, and the structure that is given is the one from which it began. The new cell is 0.7% larger, and its gap on the k-mesh is 0.08 eV.", "The numbers that follow are only as calculated, and are too unsure to count as results. In PBEsol+U the gap is only 0.06 eV, under our limit of 0.1 eV, below which the response to a field may not be converged.", "The k-mesh may be coarse for the vibrations. It wasn't refined further, since a small error in their forces would change the static permittivity by under 4%.", "Electronic permittivity ε∞, with the ions held: 3.86 along b, and from 4.45 to 5.73 in the plane of a and c, with a mean of 4.68. Well below the gap and above the vibrations, the mean gives a refractive index of 2.163, and the birefringence is 0.429. The least direct gap is only 0.45 eV in PBEsol+U, whose gaps are usually too narrow, so the electronic permittivity and the figures that grow with it may be too large. In our tests r²SCAN's ε∞ was 7% above measurement in GaAs, but 29% in Cu₂O, whose band edge has d states.", "Born charges in e, as means over directions: Ag +2.26 (principal values +1.82, +2.16 and +2.78), Cu +2.27 (principal values +1.66, +2.46 and +2.69), Pd +2.34 (principal values +2.08, +2.45 and +2.50), F1 −1.17 (principal values −1.81, −1.12 and −0.58), F2 −1.13 (principal values −2.12, −0.77 and −0.50), F3 −1.14 (principal values −1.78, −1.16 and −0.46).", "Static permittivity, with the ions free and the cell held: 6.78 along b, and from 7.17 to 8.85 in the plane of a and c, with a mean of 7.60. Of the 2.92 that the ions add to the mean permittivity, 0.49 comes from the vibration at 443 cm⁻¹ (kinetic energy 80% F and 16% Cu), 0.46 from that at 456 cm⁻¹ (75% F and 23% Cu) and 0.43 from that at 330 cm⁻¹ (80% F and 13% Pd). The lowest vibration that adds 0.1 or more is at 124 cm⁻¹ (54% Cu, 18% Ag, 14% Pd and 14% F), and adds 0.22. The polar vibrations' mean frequency, weighted by what each adds and taken over inverse squares, is 227 cm⁻¹. That leaves out those under 96 cm⁻¹, which together add only 0.10.", "Optical vibrations at Γ, without the longitudinal shift, run from 31 to 503 cm⁻¹, and number 33. The lowest optical vibration's kinetic energy is 100% F, and the highest one's 99% F. With the field that a long polar wave brings, the highest frequency in any direction is 534 cm⁻¹, and that vibration's kinetic energy is 74% F and 24% Cu.", "The crystal has no gap in r²SCAN, and a separate run found one of 0.37 eV in HSE06.", "The remaining notes are on the crystal's structure and ground state.", "The magnetic order is undecided, since the runs disagree on how the lowest states rank.", "The ground state's Fermi level lies about 0.4 eV below a gap of about 0.6 eV, with 1 hole between them for every 12 atoms."]}, "run_times": {"this_property": ["PBEsol+U single point, 4 runs (12 atoms, spin-polarised): from 6 s (32 k-points, light settings) to 21 s (64 k-points) on 4 vCPUs, summing to 61 s.", "PBEsol+U single point (12 atoms, 605 k-points, spin-polarised): 18 s on 16 vCPUs (Intel Xeon).", "PBEsol+U search for the lowest filling of the orbitals, 2 runs (12 atoms, 18 k-points, spin-polarised, light settings): 5 to 18 s each on 4 vCPUs (AMD EPYC).", "PBEsol+U relaxation (12 atoms, 256 k-points, spin-polarised, 10 steps): 19 s on 16 vCPUs (AMD EPYC).", "PBEsol+U single point with band energies, 2 runs (12 atoms, 605 k-points, spin-polarised): 21 s (bands at 27 k-points) and 43 s (bands at 396 k-points) on 16 vCPUs (Intel Xeon).", "PBEsol+U DFPT Γ-point phonons, permittivity and Born charges with their ground state (12 atoms, 256 k-points, further k-points of its own for the field's response, spin-polarised): 3.6 min on 16 vCPUs (Intel Xeon).", "Together these used 91 vCPU-minutes."]}}